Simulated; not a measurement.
{"formula": "Fr2CoF6", "space_group": "Fm-3m", "property": "effective masses", "method": {"name": "r²SCAN+U without spin–orbit coupling or phonons, as the bare bands' conductivity masses, averaged over each edge's carriers at 300 K", "program": "The DFT code and BoltzTraP2 26.3.1"}, "notes": ["The distance to the next band is the least at one k-point, among the states within 0.1 eV of the edge.", "The masses are averaged over magnetic domains.", "A density-of-states mass is that of one band with both spins which would hold as many carriers.", "Spin–orbit coupling on its heavy atoms can change the masses markedly.", "The moments are held in their order, which a real crystal may have lost at 300 K. Another order, even of nearly the same energy, can halve or double a heavy mass.", "Values are capped at 50 mₑ. A heavier mass is only rough, and the interpolation's noise can make it far too light.", "These masses can depend strongly on the U, and with the same U two codes differed by a quarter in one of our tests. Real carriers in such a crystal may hop as small polarons, which are left out.", "The remaining notes are on the crystal's structure and ground state.", "Nearly all the compounds of Fr from which the hull is built are copies of like elements' compounds, so a missing competing phase is likelier than usual.", "In our tests on five chlorides and bromides, the gap in r²SCAN with a U was up to 1.5 eV too narrow. We have tested no fluoride, whose gap may be several eV too narrow.", "With spin–orbit coupling a gap in r²SCAN+U is usually too narrow, so it needn't be nearer the real one than the gap without.", "r²SCAN+U can choose the wrong magnetic order, or give one to a crystal that really has none."], "caution": "Some of these results are doubtful; see the notes after them.", "values": {"electron_mass_mₑ": "over 50", "electron_density_of_states_mass_mₑ": 19, "effective_density_of_conduction_states_at_300_K_per_cm3": 2.1e+21, "conduction_bottom_at": "L", "distance_to_the_next_conduction_band_of_its_spin_eV": 1.14, "distance_to_the_conduction_bottom_of_the_other_spin_eV": 0.47, "hole_mass_mₑ": 4.7, "hole_density_of_states_mass_mₑ": 4.3, "effective_density_of_valence_states_at_300_K_per_cm3": 2.3e+20, "valence_top_at": "Γ", "distance_to_the_next_valence_band_of_its_spin_eV": 0.0, "distance_to_the_valence_top_of_the_other_spin_eV": 0.35}, "structure": {"cell": {"a": 9.108}, "sites": [["Fr", "8c", 0.25, 0.25, 0.25], ["Co", "4a", 0, 0, 0], ["F", "24e", 0.1968, 0, 0]], "relaxed_in": "r²SCAN+U (U = 2.3 eV on Co)", "starting_structure": "a guess, made by putting other elements into another crystal's structure, with its cell estimated from like compounds, by learned potentials and a fit to DFT's volumes"}, "ground_state": {"method": "r²SCAN+U", "program": "dft", "energy_above_hull_meV_per_atom": 0, "magnetic_order": "ferromagnetic", "kind_of_order_is_decided_in_this_method": false}, "notes_on_the_results": {"notes": ["Electrons, whose edge lies at L: 66 mₑ in all directions. Their density-of-states mass, that of one band with both spins which would hold as many carriers as all their valleys do, is 18.9 mₑ. At the edge's own wavevector, the next band of its spin lies 1.25 eV higher. Among the states within 0.1 eV of the edge, that vertical distance falls to about 1.14 eV. The other spin's edge lies about 0.47 eV higher.", "Two bands of one spin meet at the valence top, to within 5 meV.", "The gap of these bands, 2.18 eV, is well under HSE06's, 3.71, but HSE06 can overstate the gaps of such compounds, so either may be the nearer.", "The remaining notes are on the crystal's structure and ground state.", "The magnetic order is undecided, since the lowest states are too close to rank with confidence.", "The gap depends on the order: in r²SCAN+U and on the same k-points, another state, with opposed spins and no net moment, has a gap that is 0.08 eV wider."], "on_the_method": {"known_error": "We have no test on magnets or on bands as narrow as its electrons' and holes', whose masses depend strongly on the functional and the U, and whose real carriers often hop as small polarons."}}, "run_times": {"this_property": ["r²SCAN+U single point with band energies, 4 runs (9 atoms, 6×6×6 k-mesh, spin-polarised): from 10 s (bands at 44 k-points) to 64 s (bands at 320 k-points) on 16 vCPUs, summing to 1.9 min.", "BoltzTraP2, band interpolation and Boltzmann transport (9 atoms, 6 bands, 144 irreducible k-points): 5 s on 4 vCPUs (AMD EPYC).", "Together these used 30 vCPU-minutes."]}}